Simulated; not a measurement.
{"material": "amorphous Si₀.₆Mg₀.₄O₁.₆ on Si", "family": "amorphous insulators on silicon, germanium and other cubic channels", "design": {"channel": "Si", "host": "Si", "guest": "Mg", "share": 0.4, "nitrogen": 0}, "what": "one cell of amorphous Si₀.₆Mg₀.₄O₁.₆", "formula": "Mg18O72Si27", "method": "Quenched from the melt with the learned potential PET-MAD, which also gave the vibrations, and relaxed with its cell in r²SCAN (our DFT code). The gap with vibrations is from one snapshot, so its difference from the gap at rest is noisy. A gap is at Γ. It passes over one filled level for every 20 anions, and up to as many empty ones that are spread over fewer than ten atoms. The optical permittivity is from r²SCAN in VASP.", "check_against_measurements": {"summary": "This method failed its check, against internal photoemission from one group on 12 channels and photoemission from seven groups on silicon. Between channels, a change in the insulator's conduction edge over the channel's valence edge was 0.68 eV off (root mean square), where 0.5 was allowed and predicting no change gives 0.70. A change of insulator was 0.69 eV off for electrons, against 0.64, and 0.87 for holes, against 0.92. Without silica, both were about twice as far off as predicting no change. Against internal photoemission, the conduction edges of insulators other than silica lay 0.5 eV too low on silicon, on average, and 0.5 eV too high on germanium. Barriers for holes were 0.7 eV too high on average, and Al₂O₃'s and HfO₂'s on silicon 0.9 to 2.3 eV too high. Nine of the alloy channels weren't compared, SiGe among them. The channel's gap, which the barrier for electrons subtracts, is unchecked, as are the density, the permittivity and the bonds.", "properties": {}}, "caveats": ["By our own rule, a cell is partly crystallised if its cations' strongest Bragg peak is over half a perfect crystal's. Glassy ones have 0.15 to 0.4 of it, and some lie between.", "The hybrid's gaps of these glasses can miss those of real films by about 2 eV either way. Silica's is 9.9 eV against a measured 8.9 (Afanas'ev and Stesmans, 2000)."], "quench_ps": 13.8, "partly_crystallised": false, "density_g_cm3": 2.507, "optical_permittivity_zz": 2.331, "gap_ev": {"r2scan": 4.484, "hse06": 5.592, "dielectric_dependent_pbe0": 8.139, "dielectric_dependent_pbe0_with_vibrations": 7.925}, "cations": {"Mg": {"anions_around": 4.444, "median_bond_angstrom": 2.024}, "Si": {"anions_around": 4.0, "median_bond_angstrom": 1.622}}, "largest_force_left_ev_angstrom": 0.055, "structure_from_learned_potential": {"lattice_angstrom": [[11.575, 0.0, 0.0], [0.0, 11.575, 0.0], [0.0, 0.0, 11.575]], "sites_fractional": [["O", 0.5254, 0.1103, 0.7177], ["Mg", 0.8651, 0.1534, 0.2249], ["O", 0.0038, 0.7091, 0.9589], ["O", 0.7874, 0.9654, 0.5278], ["Mg", 0.6119, 0.286, 0.5443], ["O", 0.111, 0.8972, 0.3547], ["Mg", 0.6409, 0.7355, 0.8394], ["O", 0.968, 0.5386, 0.134], ["O", 0.6187, 0.9378, 0.1243], ["Mg", 0.339, 0.6805, 0.4607], ["O", 0.2855, 0.3935, 0.9416], ["O", 0.139, 0.914, 0.5887], ["O", 0.2426, 0.8441, 0.8432], ["O", 0.7161, 0.1591, 0.5632], ["O", 0.476, 0.1196, 0.0984], ["O", 0.4811, 0.2859, 0.2484], ["O", 0.822, 0.3116, 0.2591], ["O", 0.2765, 0.2101, 0.1371], ["Si", 0.5374, 0.5345, 0.608], ["Si", 0.979, 0.0701, 0.9606], ["O", 0.7212, 0.5984, 0.087], ["O", 0.9714, 0.9366, 0.9177], ["O", 0.425, 0.8229, 0.1864], ["O", 0.5148, 0.7864, 0.5239], ["O", 0.9497, 0.152, 0.8479], ["Mg", 0.1759, 0.6943, 0.8921], ["Si", 0.9036, 0.8211, 0.9692], ["O", 0.1706, 0.7166, 0.492], ["Mg", 0.491, 0.4291, 0.3509], ["Mg", 0.479, 0.1178, 0.8852], ["O", 0.5977, 0.4155, 0.6457], ["Si", 0.4381, 0.1148, 0.609], ["O", 0.4771, 0.6225, 0.0993], ["Mg", 0.6497, 0.0148, 0.6449], ["Si", 0.7387, 0.5042, 0.978], ["O", 0.9303, 0.1049, 0.6171], ["O", 0.066, 0.1589, 0.2266], ["Si", 0.6381, 0.7624, 0.5904], ["O", 0.3678, 0.0864, 0.3], ["Si", 0.3015, 0.509, 0.7005], ["O", 0.1149, 0.0886, 0.0077], ["O", 0.4783, 0.7639, 0.8745], ["O", 0.1238, 0.1014, 0.7168], ["Si", 0.5562, 0.8568, 0.2174], ["O", 0.4782, 0.3066, 0.8646], ["Si", 0.6079, 0.0741, 0.0863], ["O", 0.4301, 0.2385, 0.5436], ["Si", 0.3684, 0.8354, 0.9101], ["O", 0.1041, 0.5302, 0.3151], ["Si", 0.401, 0.179, 0.2051], ["Si", 0.2358, 0.516, 0.2689], ["O", 0.4383, 0.5436, 0.7161], ["O", 0.5628, 0.9138, 0.3425], ["O", 0.3135, 0.4376, 0.351], ["O", 0.6293, 0.7324, 0.224], ["Si", 0.1408, 0.1898, 0.1133], ["Si", 0.9986, 0.3773, 0.5636], ["O", 0.7387, 0.7543, 0.4934], ["O", 0.9595, 0.8126, 0.5037], ["O", 0.1059, 0.3252, 0.4869], ["O", 0.8987, 0.8445, 0.1063], ["O", 0.105, 0.5217, 0.9587], ["Si", 0.9991, 0.17, 0.7178], ["Si", 0.974, 0.5665, 0.2736], ["O", 0.2982, 0.7398, 0.0222], ["O", 0.8924, 0.1189, 0.0556], ["O", 0.6704, 0.3712, 0.4089], ["Si", 0.9805, 0.5729, 0.0002], ["O", 0.7879, 0.7836, 0.9101], ["O", 0.3458, 0.867, 0.4238], ["Mg", 0.2375, 0.0242, 0.8717], ["Si", 0.1792, 0.4191, 0.0233], ["Mg", 0.7617, 0.2118, 0.9953], ["O", 0.655, 0.8517, 0.6939], ["O", 0.4829, 0.5503, 0.4819], ["O", 0.0968, 0.3102, 0.0512], ["O", 0.3065, 0.174, 0.8599], ["O", 0.5066, 0.0163, 0.5268], ["O", 0.8824, 0.3359, 0.4904], ["Mg", 0.2512, 0.9936, 0.3595], ["Si", 0.3692, 0.7037, 0.1378], ["Mg", 0.1229, 0.6044, 0.6031], ["Si", 0.097, 0.8336, 0.4804], ["O", 0.951, 0.7007, 0.279], ["O", 0.2116, 0.5972, 0.7588], ["O", 0.7144, 0.3726, 0.0196], ["Si", 0.8081, 0.3825, 0.3779], ["O", 0.2945, 0.3692, 0.7271], ["O", 0.3189, 0.0487, 0.6432], ["O", 0.8698, 0.5074, 0.3458], ["O", 0.2332, 0.4746, 0.1372], ["O", 0.6404, 0.0986, 0.9523], ["O", 0.9966, 0.5094, 0.5922], ["O", 0.8722, 0.5189, 0.9342], ["Mg", 0.6513, 0.3233, 0.2027], ["Mg", 0.275, 0.353, 0.5015], ["Mg", 0.9866, 0.8612, 0.251], ["Si", 0.8328, 0.8514, 0.4574], ["O", 0.1766, 0.1026, 0.4762], ["O", 0.8966, 0.1194, 0.3938], ["O", 0.3904, 0.97, 0.9369], ["O", 0.0015, 0.3044, 0.6877], ["O", 0.6521, 0.5515, 0.881], ["O", 0.302, 0.6462, 0.2528], ["O", 0.2686, 0.5166, 0.5651], ["Mg", 0.8006, 0.7531, 0.2095], ["Mg", 0.5583, 0.4364, 0.8107], ["O", 0.6251, 0.6371, 0.6495], ["O", 0.6944, 0.1568, 0.1594], ["Mg", 0.0563, 0.1893, 0.395], ["Si", 0.3405, 0.3054, 0.8477], ["Si", 0.1858, 0.044, 0.6011], ["Si", 0.4755, 0.9021, 0.4514], ["Si", 0.8328, 0.1008, 0.5156], ["Si", 0.6011, 0.6037, 0.1615], ["O", 0.8313, 0.8807, 0.3225], ["O", 0.5953, 0.4909, 0.2355]]}, "structure_after_r2scan": {"lattice_angstrom": [[11.392, 0.091, -0.005], [0.091, 11.591, 0.313], [-0.005, 0.313, 11.785]], "sites_fractional": [["O", 0.5271, 0.098, 0.7141], ["Mg", 0.8626, 0.152, 0.2297], ["O", 0.0055, 0.7169, 0.9572], ["O", 0.7891, 0.9628, 0.5272], ["Mg", 0.6077, 0.2817, 0.552], ["O", 0.1107, 0.9022, 0.3563], ["Mg", 0.6465, 0.7412, 0.843], ["O", 0.9664, 0.5523, 0.1358], ["O", 0.6229, 0.936, 0.1308], ["Mg", 0.3399, 0.6721, 0.4705], ["O", 0.2893, 0.3899, 0.9477], ["O", 0.138, 0.9076, 0.5888], ["O", 0.2457, 0.849, 0.836], ["O", 0.7119, 0.1528, 0.5627], ["O", 0.472, 0.1126, 0.109], ["O", 0.4814, 0.2895, 0.2398], ["O", 0.8093, 0.308, 0.2649], ["O", 0.2746, 0.2115, 0.1407], ["Si", 0.5409, 0.5271, 0.6024], ["Si", 0.9814, 0.0763, 0.9657], ["O", 0.7167, 0.6013, 0.0769], ["O", 0.9769, 0.9449, 0.9243], ["O", 0.4208, 0.8237, 0.1863], ["O", 0.5131, 0.7802, 0.5279], ["O", 0.9533, 0.1565, 0.849], ["Mg", 0.1771, 0.6989, 0.8831], ["Si", 0.9061, 0.829, 0.973], ["O", 0.1714, 0.7147, 0.4913], ["Mg", 0.4969, 0.4249, 0.3498], ["Mg", 0.4821, 0.1147, 0.8782], ["O", 0.5929, 0.405, 0.6514], ["Si", 0.4376, 0.106, 0.6073], ["O", 0.476, 0.6271, 0.1011], ["Mg", 0.6517, 0.0012, 0.6419], ["Si", 0.7398, 0.5095, 0.9751], ["O", 0.9235, 0.0988, 0.6267], ["O", 0.0626, 0.1602, 0.2293], ["Si", 0.6432, 0.7512, 0.5851], ["O", 0.3696, 0.0947, 0.3118], ["Si", 0.3021, 0.5139, 0.6989], ["O", 0.1162, 0.094, 0.0158], ["O", 0.4818, 0.7661, 0.8749], ["O", 0.1226, 0.0908, 0.7167], ["Si", 0.553, 0.8541, 0.2206], ["O", 0.4835, 0.3045, 0.8673], ["Si", 0.6066, 0.0736, 0.0906], ["O", 0.4266, 0.234, 0.5451], ["Si", 0.3698, 0.8378, 0.908], ["O", 0.1018, 0.5249, 0.3126], ["Si", 0.4013, 0.1812, 0.2086], ["Si", 0.2354, 0.5143, 0.2665], ["O", 0.441, 0.5499, 0.7076], ["O", 0.5593, 0.9062, 0.343], ["O", 0.3174, 0.4401, 0.3533], ["O", 0.6298, 0.7287, 0.2247], ["Si", 0.1378, 0.1918, 0.116], ["Si", 0.9971, 0.3748, 0.5559], ["O", 0.7383, 0.758, 0.483], ["O", 0.9604, 0.8097, 0.5039], ["O", 0.1079, 0.3264, 0.4829], ["O", 0.9035, 0.8443, 0.108], ["O", 0.1113, 0.5305, 0.9649], ["Si", 0.9976, 0.165, 0.7179], ["Si", 0.9702, 0.5686, 0.2738], ["O", 0.2974, 0.7477, 0.019], ["O", 0.8923, 0.1226, 0.0573], ["O", 0.6632, 0.3746, 0.4191], ["Si", 0.9832, 0.5811, 0.003], ["O", 0.7881, 0.7983, 0.9144], ["O", 0.3414, 0.8681, 0.4268], ["Mg", 0.2398, 0.0262, 0.8586], ["Si", 0.1831, 0.4202, 0.0279], ["Mg", 0.7585, 0.2144, 0.9952], ["O", 0.6617, 0.8337, 0.6881], ["O", 0.4819, 0.5447, 0.4792], ["O", 0.0931, 0.3153, 0.053], ["O", 0.3069, 0.1762, 0.8577], ["O", 0.5054, 0.0093, 0.5263], ["O", 0.881, 0.3318, 0.4861], ["Mg", 0.2482, 0.0005, 0.3621], ["Si", 0.366, 0.7082, 0.1355], ["Mg", 0.1137, 0.6021, 0.6007], ["Si", 0.0989, 0.8338, 0.4803], ["O", 0.9488, 0.7023, 0.2869], ["O", 0.2091, 0.6015, 0.753], ["O", 0.7135, 0.3765, 0.0178], ["Si", 0.7995, 0.3808, 0.3773], ["O", 0.2968, 0.3763, 0.7352], ["O", 0.3181, 0.0402, 0.6463], ["O", 0.8622, 0.5042, 0.3379], ["O", 0.2369, 0.4661, 0.1417], ["O", 0.6378, 0.1004, 0.9576], ["O", 0.9898, 0.506, 0.5805], ["O", 0.8772, 0.5244, 0.938], ["Mg", 0.6483, 0.3246, 0.1893], ["Mg", 0.2772, 0.3563, 0.5026], ["Mg", 0.9941, 0.8616, 0.2493], ["Si", 0.8348, 0.8556, 0.4535], ["O", 0.1729, 0.101, 0.4794], ["O", 0.8993, 0.1208, 0.4005], ["O", 0.392, 0.9705, 0.9335], ["O", 0.0026, 0.2985, 0.6793], ["O", 0.656, 0.5569, 0.8732], ["O", 0.292, 0.6466, 0.2421], ["O", 0.2665, 0.5172, 0.5659], ["Mg", 0.7996, 0.7675, 0.2179], ["Mg", 0.5626, 0.4385, 0.8117], ["O", 0.6404, 0.6192, 0.6314], ["O", 0.6933, 0.1567, 0.1572], ["Mg", 0.056, 0.1952, 0.3939], ["Si", 0.3431, 0.307, 0.853], ["Si", 0.1836, 0.0363, 0.6019], ["Si", 0.4732, 0.8983, 0.4531], ["Si", 0.833, 0.0988, 0.5192], ["Si", 0.6033, 0.6052, 0.1596], ["O", 0.8373, 0.8931, 0.3206], ["O", 0.6011, 0.4891, 0.2333]]}, "run_times": ["r²SCAN and HSE06 on the channel's crystal in our DFT code (8 atoms): 26 s on 16 vCPUs (Intel Xeon).", "melt, quench and vibrations of the glass with PET-MAD, 6 runs (117 atoms): 1,470 to 2,475 s each on 4 vCPUs (AMD EPYC, Intel Xeon).", "r²SCAN relaxation of the glass in our DFT code, 6 runs (117 atoms): 83 to 596 s each on 16 vCPUs (AMD EPYC, Intel Xeon).", "levels of the glass in our DFT code, once with HSE06 and twice with dielectric-dependent PBE0, 6 runs (117 atoms): 192 to 571 s each on 16 vCPUs (AMD EPYC, Intel Xeon).", "melt and quench of the insulator on the channel with PET-MAD, 10 runs (234 atoms): 640 to 1,475 s each on 16 vCPUs (AMD EPYC, Intel Xeon).", "r²SCAN relaxation of the stack in our DFT code, 10 runs (234 atoms): 103 to 280 s each on 16 vCPUs (AMD EPYC, Intel Xeon)."]}